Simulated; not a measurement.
{"material": "amorphous SiO₂/largely crystalline HfO₂ with an oxide layer of 75% Gd and 25% Ba", "family": "dipole layers between amorphous silica and largely crystalline hafnia", "design": {"dopant": "Ba", "codopant": "Gd", "share": 75}, "added_cations_1e14_per_cm2": {"Ba": 1.81, "Gd": 5.44}, "method": "Learned potentials made this structure. NEP89 quenched the two films, and PET-MAD relaxed them, and then, with every mass set to 25 u, melted the middle of the stack at 5000 K, held it at 3200 K for 4.5 ps, cooled it to 1400 K in 9 ps and then to 100 K, and relaxed it. r²SCAN in VASP at 420 eV (PAW, Γ point, dipole correction) then relaxed it for up to 12 steps, towards 0.12 eV/Å. Atoms tagged 0 stayed where the potentials put them, and those tagged 2 moved as one body. A threshold shift is the vacuum step of a blank, which is the same stack with a layer of HfO₂, less this stack's. The learned potential is poor for open 4f shells, so it melted Y in place of Gd, and only the DFT relaxation tells the two apart. There Gd is trivalent, with its 4f electrons held in the core, so their levels are left out of the gap. Our DFT code has no PAW file of Eu, Gd or Yb with 4f in the core, so VASP calculated these cells. The undoped ones are our DFT code's.", "check_against_measurements": "This method missed its check: for six elements, differences between mean shifts were 0.32 V off, where 0.25 was allowed and predicting no change gives 0.44. That supports a large change's direction, and not its size. The other quantities are unchecked. No measured shift was compared for Ba. Measured with Gd alone, in other stacks: about −0.35 V from a cap of unknown dose, though +0.11 V without the gate's silicon overlayer (Caraveo-Frescas et al., Applied Physics Letters, 2012).", "limits": "There is no silicon channel, gate metal or fixed charge, and the layer was put at the interface by hand. The potentials have no explicit long-range electrostatics. PET-MAD's energies favour large dipoles more than r²SCAN's do, so it probably exaggerates differences between layers. The slab's free faces can set its gap. The melt's height is fixed by an assumed volume for each oxide, which the added thickness mostly repeats.", "note": "This is one small glass. Its step scatters from glass to glass by 0.6 to 1.2 V, depending on the layer, so only the mean of many is a prediction. A state's shares are of its weight inside VASP's PAW spheres, and another division would give other shares.", "zero_of_the_shifts": "The blank only adds HfO₂ to HfO₂, which should shift nothing, yet its vacuum step lies 0.26 ± 0.05 V from that of the stack with no layer, for an unknown cause. So the zero of these shifts is unsure by about that much, and those from the blank were mostly more negative than the measured ones.", "threshold_shift_of_all_cells_V": {"mean": -0.857, "standard_error": 0.074, "cells": 128, "mean_from_the_stack_with_no_layer": -0.592}, "r2SCAN": {"vacuum_step_hafnia_less_silica_eV": 0.953, "slab_gap_eV": 3.47, "highest_filled_state_shares": {"O": 0.94, "Si": 0.0, "Hf": 0.05, "Gd": 0.01, "Ba": 0.0}, "lowest_empty_state_shares": {"O": 0.58, "Si": 0.37, "Hf": 0.0, "Gd": 0.01, "Ba": 0.04}, "threshold_shift_V": -1.72, "largest_force_left_eV_per_angstrom": 0.174, "dopants": {"Ba": {"effective_coordination_number": 4.27, "oxygen_bond_angstrom": 2.645, "share_of_its_oxygens_on_Si": 1.0, "share_of_its_oxygens_on_Hf": 0.0}, "Gd": {"effective_coordination_number": 5.7, "oxygen_bond_angstrom": 2.319, "share_of_its_oxygens_on_Si": 0.41, "share_of_its_oxygens_on_Hf": 0.59}}, "Si_O_Si_bridges": 42, "oxygens_on_one_Si": 12, "O_O_bonds": 0}, "structure_from_the_learned_potentials": {"cell_angstrom": [10.5, 10.5, 29.0], "elements": "O Si Si O O Si Si O O Si O O O O O O Si Si O O O O O Si O O O O O Si O O Si Si Si O O O O O Si O Si O O Si O Si O O O O O O Si Si Si O Si O Si O O O O O Si Si Si O O O O O Hf O O O O O Hf O Hf O Hf O O O O Hf O O O O O Hf O Hf Hf O Hf O O Hf Hf O O O O Hf O O Hf O O Hf Hf O Hf Hf O Hf Hf O O O Hf O O O O Hf O Hf O O Hf Hf O O O O O O O O O Gd Gd Gd O Gd O O Ba Ba O Gd O O Gd O O", "tags": "1000100101101101111100110000111110100111001011001001100111001011001001112222122121212212112222211222212112121122122112121111112121122112221111111111111111111111111", "positions_angstrom": [[8.579, 2.712, 10.798], [0.858, 0.258, 6.423], [0.683, 7.931, 6.075], [0.767, 7.976, 7.705], [2.908, 7.827, 15.324], [5.648, 7.048, 6.33], [1.409, 3.101, 6.488], [3.996, 8.157, 11.49], [6.904, 7.275, 5.277], [0.652, 10.312, 12.89], [9.968, 9.22, 12.587], [8.52, 2.298, 7.95], [10.143, 3.724, 12.84], [5.982, 2.672, 18.102], [2.857, 6.079, 7.795], [1.236, 0.031, 14.328], [9.986, 4.388, 14.374], [5.494, 10.334, 15.564], [8.743, 7.579, 11.089], [2.418, 9.309, 9.535], [10.346, 3.455, 6.23], [1.143, 9.414, 5.541], [10.424, 1.161, 12.288], [9.232, 9.084, 11.168], [4.306, 6.373, 5.674], [8.108, 4.556, 6.729], [7.948, 8.412, 7.362], [8.141, 2.042, 5.477], [8.004, 10.144, 11.104], [7.76, 2.652, 9.381], [6.598, 6.621, 14.201], [1.566, 4.858, 9.724], [4.747, 6.661, 11.242], [8.178, 8.204, 5.741], [6.584, 0.086, 10.492], [1.36, 10.481, 7.946], [1.685, 6.778, 5.547], [3.148, 2.681, 10.248], [6.218, 9.487, 9.307], [1.878, 9.602, 12.009], [8.206, 0.493, 6.031], [6.148, 6.028, 7.478], [7.308, 5.287, 13.548], [6.993, 0.261, 7.126], [1.811, 7.191, 10.381], [2.518, 8.563, 10.98], [1.627, 2.932, 8.075], [8.802, 3.104, 6.554], [10.203, 9.356, 9.842], [5.395, 8.51, 7.059], [6.852, 3.969, 8.98], [7.636, 5.356, 11.92], [4.035, 5.897, 10.009], [9.749, 0.4, 6.545], [2.838, 5.842, 6.201], [1.796, 3.271, 9.683], [7.697, 6.431, 10.715], [6.208, 7.051, 10.65], [6.639, 9.308, 7.794], [1.596, 1.596, 5.855], [10.008, 2.6, 11.662], [2.412, 4.269, 5.915], [5.296, 0.348, 11.337], [6.712, 1.455, 9.592], [9.667, 7.594, 5.552], [8.064, 9.692, 5.036], [2.554, 6.055, 9.418], [0.899, 9.18, 8.796], [7.376, 5.182, 8.046], [8.197, 6.002, 9.195], [6.801, 3.804, 13.936], [0.504, 2.707, 10.416], [4.55, 6.485, 22.153], [4.219, 8.234, 23.964], [3.071, 9.985, 23.538], [7.028, 4.735, 23.917], [4.274, 0.616, 16.372], [9.472, 8.238, 23.961], [7.071, 9.988, 21.958], [8.447, 1.26, 19.954], [0.407, 1.235, 22.431], [8.673, 3.037, 18.137], [5.664, 4.734, 22.439], [0.67, 8.095, 20.216], [3.074, 2.984, 23.535], [1.776, 4.74, 23.914], [3.19, 4.732, 19.788], [7.077, 6.479, 21.956], [5.971, 6.773, 18.24], [7.399, 10.008, 19.811], [4.547, 2.985, 22.144], [4.545, 9.988, 22.153], [9.798, 6.488, 22.148], [1.775, 1.235, 23.904], [9.472, 4.74, 23.964], [2.139, 9.945, 19.917], [3.259, 8.192, 20.211], [8.327, 6.485, 23.541], [5.662, 1.237, 22.442], [9.47, 1.231, 23.959], [8.325, 2.986, 23.546], [3.239, 1.193, 20.051], [1.822, 2.989, 21.951], [2.148, 2.987, 19.81], [2.118, 6.44, 19.823], [7.077, 2.985, 21.959], [3.254, 2.693, 18.026], [9.798, 2.989, 22.155], [0.686, 1.291, 20.214], [10.038, 1.173, 18.489], [9.791, 9.985, 22.143], [7.03, 8.235, 23.909], [1.907, 6.486, 16.357], [1.822, 9.982, 21.95], [1.826, 6.484, 21.951], [7.198, 2.943, 19.777], [7.247, 6.472, 19.843], [4.216, 1.239, 23.963], [4.666, 8.305, 18.709], [3.074, 6.484, 23.539], [8.705, 6.437, 18.06], [4.597, 1.149, 18.457], [9.836, 4.73, 18.759], [5.8, 8.728, 16.021], [0.656, 4.761, 20.355], [5.92, 9.975, 18.451], [0.412, 4.739, 22.436], [0.819, 5.078, 15.046], [1.778, 8.237, 23.908], [8.432, 4.75, 20.127], [3.257, 6.884, 18.019], [8.325, 9.984, 23.54], [7.028, 1.239, 23.918], [10.008, 8.248, 18.488], [5.921, 8.196, 20.35], [4.218, 4.731, 23.958], [0.411, 8.238, 22.433], [5.66, 8.236, 22.439], [0.792, 6.158, 18.236], [5.91, 1.289, 20.291], [5.951, 4.713, 20.164], [0.702, 3.23, 18.342], [3.023, 4.79, 16.402], [6.663, 0.972, 15.475], [9.642, 3.24, 15.457], [8.429, 8.184, 19.936], [6.434, 4.836, 16.542], [7.433, 2.95, 16.094], [7.183, 6.79, 16.355], [4.68, 7.866, 14.058], [0.675, 1.188, 16.78], [1.544, 3.099, 16.338], [4.623, 6.018, 12.666], [4.895, 10.054, 14.06], [4.969, 2.021, 13.147], [3.958, 0.921, 8.874], [3.339, 9.832, 18.246], [4.656, 4.68, 17.938], [0.482, 8.087, 16.634], [0.776, 9.907, 18.48], [1.845, 9.854, 16.302], [8.825, 9.964, 18.185], [8.789, 5.495, 14.315]]}, "structure_after_r2SCAN": {"cell_angstrom": [10.5, 10.5, 29.0], "elements": "O Si Si O O Si Si O O Si O O O O O O Si Si O O O O O Si O O O O O Si O O Si Si Si O O O O O Si O Si O O Si O Si O O O O O O Si Si Si O Si O Si O O O O O Si Si Si O O O O O Hf O O O O O Hf O Hf O Hf O O O O Hf O O O O O Hf O Hf Hf O Hf O O Hf Hf O O O O Hf O O Hf O O Hf Hf O Hf Hf O Hf Hf O O O Hf O O O O Hf O Hf O O Hf Hf O O O O O O O O O Gd Gd Gd O Gd O O Ba Ba O Gd O O Gd O O", "tags": "1000100101101101111100110000111110100111001011001001100111001011001001112222122121212212112222211222212112121122122112121111112121122112221111111111111111111111111", "positions_angstrom": [[8.595, 2.613, 10.738], [0.858, 0.258, 6.423], [0.683, 7.931, 6.075], [0.767, 7.976, 7.705], [2.755, 7.366, 15.264], [5.648, 7.048, 6.33], [1.409, 3.101, 6.488], [4.04, 8.018, 11.411], [6.904, 7.275, 5.277], [0.725, 10.256, 12.867], [10.028, 9.153, 12.614], [8.52, 2.298, 7.95], [10.12, 3.578, 12.735], [5.863, 2.098, 17.932], [2.857, 6.079, 7.795], [1.378, 0.089, 14.264], [9.905, 4.073, 14.3], [5.44, 9.865, 15.399], [8.748, 7.519, 11.138], [2.427, 9.267, 9.521], [10.346, 3.455, 6.23], [1.143, 9.414, 5.541], [10.472, 1.047, 12.193], [9.251, 9.025, 11.208], [4.306, 6.373, 5.674], [8.108, 4.556, 6.729], [7.948, 8.412, 7.362], [8.141, 2.042, 5.477], [8.02, 10.089, 11.129], [7.732, 2.623, 9.369], [6.462, 6.181, 14.042], [1.594, 4.794, 9.758], [4.761, 6.51, 11.142], [8.178, 8.204, 5.741], [6.603, 0.041, 10.508], [1.36, 10.481, 7.946], [1.685, 6.778, 5.547], [3.162, 2.607, 10.24], [6.266, 9.437, 9.315], [1.926, 9.493, 11.997], [8.206, 0.493, 6.031], [6.148, 6.028, 7.478], [7.237, 4.901, 13.401], [6.993, 0.261, 7.126], [1.837, 7.129, 10.357], [2.568, 8.481, 10.949], [1.627, 2.932, 8.075], [8.802, 3.104, 6.554], [10.213, 9.305, 9.864], [5.395, 8.51, 7.059], [6.852, 3.969, 8.98], [7.714, 5.171, 11.826], [4.094, 5.832, 9.847], [9.749, 0.4, 6.545], [2.838, 5.842, 6.201], [1.814, 3.21, 9.684], [7.75, 6.339, 10.718], [6.25, 6.929, 10.662], [6.639, 9.308, 7.794], [1.596, 1.596, 5.855], [10.013, 2.469, 11.571], [2.412, 4.269, 5.915], [5.267, 0.269, 11.288], [6.708, 1.406, 9.581], [9.667, 7.594, 5.552], [8.064, 9.692, 5.036], [2.564, 5.992, 9.406], [0.899, 9.18, 8.796], [7.376, 5.182, 8.046], [8.24, 5.987, 9.168], [6.753, 3.385, 13.628], [0.512, 2.591, 10.335], [4.399, 5.876, 21.96], [4.069, 7.625, 23.771], [2.92, 9.376, 23.345], [6.877, 4.126, 23.724], [4.245, 0.125, 16.246], [9.322, 7.629, 23.768], [6.92, 9.379, 21.765], [8.277, 0.659, 19.785], [0.256, 0.626, 22.238], [8.55, 2.442, 17.981], [5.513, 4.125, 22.246], [0.531, 7.476, 20.035], [2.923, 2.376, 23.342], [1.625, 4.131, 23.721], [3.032, 4.117, 19.618], [6.926, 5.87, 21.763], [5.855, 6.22, 18.06], [7.244, 9.396, 19.652], [4.396, 2.376, 21.952], [4.395, 9.379, 21.96], [9.647, 5.88, 21.955], [1.624, 0.626, 23.711], [9.321, 4.131, 23.771], [2.012, 9.361, 19.755], [3.112, 7.607, 20.04], [8.176, 5.876, 23.348], [5.511, 0.628, 22.25], [9.319, 0.622, 23.766], [8.174, 2.377, 23.353], [3.097, 0.593, 19.878], [1.671, 2.38, 21.758], [2.0, 2.378, 19.631], [1.985, 5.837, 19.668], [6.926, 2.377, 21.767], [3.099, 2.072, 17.85], [9.647, 2.38, 21.963], [0.546, 0.702, 20.05], [9.857, 0.566, 18.374], [9.64, 9.376, 21.95], [6.88, 7.626, 23.717], [1.798, 5.939, 16.262], [1.671, 9.373, 21.758], [1.675, 5.876, 21.758], [7.059, 2.358, 19.614], [7.113, 5.863, 19.673], [4.065, 0.631, 23.77], [4.525, 7.714, 18.568], [2.923, 5.875, 23.346], [8.61, 5.841, 17.921], [4.482, 0.579, 18.311], [9.724, 4.131, 18.594], [5.758, 8.271, 15.833], [0.513, 4.159, 20.171], [5.765, 9.376, 18.307], [0.262, 4.13, 22.244], [0.714, 4.763, 14.928], [1.628, 7.628, 23.715], [8.292, 4.147, 19.931], [3.155, 6.272, 17.888], [8.174, 9.375, 23.347], [6.877, 0.63, 23.726], [9.863, 7.661, 18.359], [5.78, 7.587, 20.175], [4.067, 4.122, 23.765], [0.26, 7.63, 22.24], [5.509, 7.627, 22.246], [0.688, 5.547, 18.064], [5.761, 0.704, 20.105], [5.818, 4.122, 19.978], [0.57, 2.623, 18.164], [2.88, 4.217, 16.209], [6.61, 0.496, 15.259], [9.609, 2.826, 15.283], [8.28, 7.578, 19.773], [6.326, 4.317, 16.317], [7.377, 2.452, 15.949], [7.121, 6.309, 16.199], [4.524, 7.442, 13.998], [0.34, 0.58, 16.629], [1.377, 2.436, 16.121], [4.486, 5.731, 12.469], [4.792, 9.623, 13.908], [4.762, 1.692, 13.261], [3.994, 0.857, 8.897], [3.2, 9.245, 18.06], [4.522, 4.099, 17.761], [0.34, 7.53, 16.506], [0.628, 9.327, 18.344], [1.694, 9.319, 16.217], [8.672, 9.347, 18.048], [8.638, 5.1, 14.32]]}, "run_times": ["melt and quench of 2 cells with the learned potential PET-MAD, 64 runs (163 atoms): 2,073 to 5,103 s each on 4 vCPUs (AMD EPYC, Intel Xeon).", "r²SCAN relaxation in VASP, 128 runs (163 atoms): 1,079 to 4,768 s each on 16 vCPUs (AMD EPYC, Intel Xeon).", "HSE06 single point in VASP, 4 runs (163 atoms): 1,829 to 2,457 s each on 16 vCPUs (AMD EPYC, Intel Xeon)."]}